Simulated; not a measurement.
{"formula": "Sc4AuC2P", "space_group": "P-6m2", "property": "electric field gradients and quadrupole couplings", "method": {"name": "r²SCAN", "program": "dft", "known_error": "These runs use's own PAW data, which differ from the ground state's."}, "notes": ["The gradients are for atoms at rest. Vzz is the tensor's principal value of largest size. A coupling is the size of eQVzz/h, for the isotope's tabulated quadrupole moment Q (Stone, IAEA, INDC(NDS)-0833, 2021). A site's number counts its element's sites in the structure's order.", "Spin–orbit coupling is left out, which can move the gradients at and beside Au. In our tests it moved some heavy elements' by next to nothing, and Bi's in Bi₂Se₃ by over half."], "caution": "Some of these results are doubtful; see the notes after them.", "structure": {"cell": {"a": 3.449, "c": 12.679}, "sites": [["Sc", "2g", 0, 0, 0.3627], ["Sc", "2h", "1/3", "2/3", 0.1705], ["Au", "1a", 0, 0, 0], ["C", "2i", "2/3", "1/3", 0.2547], ["P", "1d", "1/3", "2/3", 0.5]], "relaxed_in": "r²SCAN", "starting_structure": "a calculated one from the Open Quantum Materials Database"}, "values": {"sites": {"Sc1": {"Vzz_1e21_V_per_m2": -1.65, "asymmetry": 0.0, "isotope": "45Sc", "quadrupole_coupling_size_MHz": 8.79, "highest_NQR_line_MHz": 1.88}, "Sc2": {"Vzz_1e21_V_per_m2": 2.74, "asymmetry": 0.0, "isotope": "45Sc", "quadrupole_coupling_size_MHz": 14.6, "highest_NQR_line_MHz": 3.13}, "Au": {"Vzz_1e21_V_per_m2": 27.2, "asymmetry": 0.0, "Vzz_axis": "along c", "isotope": "197Au", "quadrupole_coupling_size_MHz": 359, "highest_NQR_line_MHz": 180}, "C": {"Vzz_1e21_V_per_m2": 0.54, "asymmetry": 0.0}, "P": {"Vzz_1e21_V_per_m2": -2.27, "asymmetry": 0.0}}}, "ground_state": {"method": "r²SCAN", "program": "dft", "energy_above_hull_meV_per_atom": 82, "magnetic_order": "none"}, "notes_on_the_results": {"notes": ["By Löwdin's projections in the DFT code, Au's d orbitals hold 9.73 electrons, and dxy + dx²−y² − (dxz + dyz)/2 − dz² is +0.04, with z along the axis of Vzz. These counts move charge from anions to cations, so they compare only between sites with like neighbours, and to about 0.03 electron. A positive imbalance makes Vzz more positive, but uneven p orbitals, which aren't counted, often outweigh it.", "The gradient at Au is less sure than the known error says. Those of linear gold(I) were 11 to 38% too small, and those of square-planar gold(III) up to 1.9 mm/s off, most of all where the measured one is near zero.", "At Sc1, Sc2, C and P, a coarser mesh of k-points may change the gradient by up to a quarter, or by 0.04 × 10²¹ V/m² where it is small."]}, "run_times": {"this_property": ["r²SCAN single point with electric field gradients (8 atoms, 4,032 k-points): 32 s on 4 vCPUs (Intel Xeon).", "r²SCAN single point with electric field gradients on a coarser k-mesh as a check (8 atoms, 1,620 k-points): 43 s on 4 vCPUs (Intel Xeon).", "r²SCAN single point (8 atoms, 784 k-points): 31 s on 4 vCPUs (Intel Xeon).", "Together these used 7.1 vCPU-minutes."]}}